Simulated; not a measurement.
{"material": "amorphous SiO₂/largely crystalline HfO₂ with an oxide layer of 50% Al and 50% Mg", "family": "dipole layers between amorphous silica and largely crystalline hafnia", "design": {"dopant": "Al", "codopant": "Mg", "share": 50}, "added_cations_1e14_per_cm2": {"Al": 3.63, "Mg": 3.63}, "method": "Learned potentials made this structure. NEP89 quenched the two films, and PET-MAD relaxed them, and then, with every mass set to 25 u, melted the middle of the stack at 5000 K, held it at 3200 K for 4.5 ps, cooled it to 1400 K in 9 ps and then to 100 K, and relaxed it. r²SCAN at 500 eV (PAW, Γ point, dipole correction) then relaxed it for up to 12 steps, towards 0.12 eV/Å. Atoms tagged 0 stayed where the potentials put them, and those tagged 2 moved as one body. The undoped stacks' and crystalline oxides' values were calculated beforehand in the DFT code, with the same PAW files. A threshold shift is the vacuum step of a blank, which is the same stack with a layer of HfO₂, less this stack's.", "check_against_measurements": "This method missed its check: for six elements, differences between mean shifts were 0.32 V off, where 0.25 was allowed and predicting no change gives 0.44. That supports a large change's direction, and not its size. The other quantities are unchecked. Measured with Al alone, in other stacks: +40 mV for each 10¹⁴/cm² (Suarez-Segovia et al., IEEE Electron Device Letters), and +0.12 V for 0.56 nm of its oxide (Zheng et al., IEEE Transactions on Electron Devices, 2022).", "limits": "There is no silicon channel, gate metal or fixed charge, and the layer was put at the interface by hand. The potentials have no explicit long-range electrostatics. PET-MAD's energies favour large dipoles more than r²SCAN's do, so it probably exaggerates differences between layers. The slab's free faces can set its gap. The melt's height is fixed by an assumed volume for each oxide, which the added thickness mostly repeats.", "note": "This is one small glass. Its step scatters from glass to glass by 0.6 to 1.2 V, depending on the layer, so only the mean of many is a prediction. A state's shares are as the DFT code divides it among the atoms, and another division would give other shares.", "zero_of_the_shifts": "The blank only adds HfO₂ to HfO₂, which should shift nothing, yet its vacuum step lies 0.26 ± 0.05 V from that of the stack with no layer, for an unknown cause. So the zero of these shifts is unsure by about that much, and those from the blank were mostly more negative than the measured ones.", "threshold_shift_of_all_cells_V": {"mean": -0.264, "standard_error": 0.083, "cells": 128, "mean_from_the_stack_with_no_layer": 0.0}, "r2SCAN": {"vacuum_step_hafnia_less_silica_eV": 0.055, "slab_gap_eV": 3.434, "highest_filled_state_shares": {"O": 0.94, "Si": 0.04, "Hf": 0.0, "Mg": 0.02, "Al": 0.0}, "lowest_empty_state_shares": {"O": 0.63, "Si": 0.15, "Hf": 0.03, "Mg": 0.13, "Al": 0.06}, "threshold_shift_V": -1.483, "largest_force_left_eV_per_angstrom": 0.113, "dopants": {"Al": {"effective_coordination_number": 3.86, "oxygen_bond_angstrom": 1.768, "share_of_its_oxygens_on_Si": 0.69, "share_of_its_oxygens_on_Hf": 0.31}, "Mg": {"effective_coordination_number": 4.23, "oxygen_bond_angstrom": 2.043, "share_of_its_oxygens_on_Si": 0.62, "share_of_its_oxygens_on_Hf": 0.5}}, "Si_O_Si_bridges": 38, "oxygens_on_one_Si": 20, "O_O_bonds": 0}, "structure_from_the_learned_potentials": {"cell_angstrom": [10.5, 10.5, 28.0], "elements": "O Si Si Si O O O Si O O O Si Si O Si O Si Si Si O Si O O Si O O O Si Si O O O O O Si O O Si O O Si O O O O Si O O Si O O O O Si O Si O O O Si Si O O Si O O O O O O O O O O O O O O O Hf O O O Hf O O O Hf O O Hf O Hf O O O O Hf O O O Hf O O Hf O O Hf Hf Hf O O O Hf O Hf O O O O O Hf Hf Hf Hf O O O Hf Hf O O Hf O O O Hf Hf Hf O Hf O O O O O O Mg Al O Al O Mg O Mg O O Mg Al Al O O", "tags": "001111000001101110010001101001100011101001111100110101001111100011011110122121111112121212212111211222211221211221212212121221111222122211212221111111111111111111", "positions_angstrom": [[3.377, 3.662, 5.769], [4.443, 4.417, 6.753], [7.035, 6.439, 8.948], [2.302, 7.856, 10.707], [5.205, 4.164, 15.561], [2.947, 6.326, 10.859], [4.053, 10.207, 8.218], [3.452, 9.07, 7.215], [10.32, 10.194, 5.583], [0.429, 7.787, 6.866], [9.6, 4.135, 7.08], [4.483, 7.922, 13.934], [4.535, 9.982, 9.772], [0.727, 4.237, 5.125], [6.733, 3.708, 15.235], [4.282, 0.87, 10.607], [0.096, 7.052, 15.46], [1.226, 7.245, 8.214], [0.24, 4.218, 8.199], [1.68, 5.062, 12.924], [5.361, 7.169, 6.697], [0.87, 9.965, 8.038], [9.397, 2.346, 5.092], [7.15, 8.512, 12.873], [0.702, 1.184, 9.976], [4.699, 8.564, 6.311], [6.601, 1.604, 11.801], [9.644, 3.925, 5.494], [10.428, 0.563, 8.713], [3.821, 6.484, 13.448], [8.918, 0.029, 9.351], [4.219, 6.012, 6.63], [7.773, 5.666, 7.725], [6.551, 6.678, 5.705], [1.674, 3.538, 13.502], [9.217, 1.074, 14.617], [10.129, 3.863, 9.652], [0.819, 9.331, 6.537], [3.077, 3.019, 14.058], [2.749, 7.837, 8.052], [1.814, 3.294, 5.972], [7.943, 7.462, 9.778], [1.765, 7.792, 12.279], [3.436, 9.072, 14.138], [9.318, 4.973, 12.386], [2.57, 6.321, 12.484], [6.019, 4.172, 6.36], [0.948, 5.666, 8.31], [5.334, 2.03, 10.901], [6.135, 9.767, 9.754], [9.992, 1.498, 7.459], [9.318, 6.039, 14.994], [1.41, 1.772, 5.562], [5.224, 3.98, 9.513], [2.364, 9.515, 6.087], [7.235, 5.285, 6.215], [5.384, 7.472, 15.206], [1.085, 2.88, 11.993], [0.986, 7.847, 9.726], [0.413, 1.361, 11.588], [8.519, 5.672, 13.597], [4.112, 3.984, 8.278], [5.928, 7.349, 8.225], [10.37, 1.303, 5.878], [6.197, 2.562, 9.49], [9.33, 2.039, 11.586], [1.483, 3.366, 7.57], [7.293, 9.509, 14.201], [3.475, 8.94, 10.443], [6.195, 5.25, 9.722], [4.564, 3.482, 10.944], [8.346, 4.826, 5.099], [1.779, 4.058, 19.106], [3.445, 5.386, 21.091], [10.444, 0.135, 21.088], [10.152, 1.854, 17.104], [6.944, 7.913, 20.9], [5.27, 6.856, 19.314], [1.468, 0.613, 15.487], [8.676, 0.307, 17.707], [1.759, 1.538, 18.939], [5.218, 4.029, 18.559], [5.573, 8.287, 12.686], [10.445, 3.912, 22.476], [10.418, 9.789, 17.382], [8.693, 2.618, 22.848], [10.081, 7.155, 17.085], [1.694, 1.249, 21.37], [3.545, 9.657, 17.271], [5.194, 7.871, 22.856], [3.445, 3.91, 22.473], [3.951, 1.752, 16.878], [5.196, 1.248, 21.37], [3.508, 6.7, 17.391], [1.552, 6.768, 19.176], [0.783, 0.211, 12.54], [3.443, 2.659, 20.887], [7.691, 0.9, 13.544], [5.114, 1.514, 19.238], [1.698, 5.058, 22.907], [3.444, 0.132, 21.084], [8.694, 6.504, 21.388], [1.694, 2.618, 22.841], [8.784, 1.529, 19.275], [3.536, 8.116, 18.781], [8.695, 10.315, 22.904], [10.445, 5.388, 21.095], [6.903, 8.043, 18.824], [10.444, 9.168, 22.483], [1.782, 0.158, 17.417], [10.468, 4.559, 17.384], [5.195, 2.617, 22.842], [10.437, 2.663, 20.889], [8.702, 5.521, 17.528], [5.195, 5.057, 22.906], [10.44, 8.262, 18.82], [10.436, 7.915, 20.901], [8.692, 7.872, 22.862], [7.89, 9.486, 11.791], [6.943, 2.661, 20.888], [8.626, 9.301, 19.084], [8.694, 1.251, 21.373], [6.876, 2.984, 18.746], [5.197, 6.5, 21.384], [6.946, 3.91, 22.476], [1.742, 9.227, 18.968], [6.95, 1.504, 17.387], [1.433, 6.196, 15.616], [5.274, 0.256, 17.628], [3.445, 9.166, 22.479], [6.947, 5.386, 21.092], [1.696, 10.313, 22.901], [10.479, 3.044, 18.762], [5.194, 10.313, 22.902], [1.692, 7.872, 22.854], [8.696, 5.059, 22.908], [1.808, 5.545, 17.497], [3.488, 2.979, 18.69], [6.945, 9.166, 22.482], [2.904, 3.978, 16.889], [1.695, 6.501, 21.384], [6.946, 0.133, 21.088], [3.442, 7.911, 20.899], [8.69, 6.738, 19.228], [7.066, 6.791, 17.131], [5.274, 9.327, 19.048], [7.345, 4.668, 14.076], [7.056, 8.211, 15.714], [10.04, 3.791, 11.393], [0.498, 3.229, 14.528], [7.77, 9.192, 10.036], [0.123, 8.404, 14.687], [1.554, 9.544, 13.954], [7.896, 7.107, 13.136], [7.916, 1.627, 10.208], [6.683, 2.192, 14.629], [8.59, 4.077, 18.986], [5.154, 5.997, 16.592], [3.78, 3.096, 15.658], [0.136, 1.747, 15.366], [7.517, 4.007, 16.648], [6.984, 9.53, 17.131]]}, "structure_after_r2SCAN": {"cell_angstrom": [10.5, 10.5, 28.0], "elements": "O Si Si Si O O O Si O O O Si Si O Si O Si Si Si O Si O O Si O O O Si Si O O O O O Si O O Si O O Si O O O O Si O O Si O O O O Si O Si O O O Si Si O O Si O O O O O O O O O O O O O O O Hf O O O Hf O O O Hf O O Hf O Hf O O O O Hf O O O Hf O O Hf O O Hf Hf Hf O O O Hf O Hf O O O O O Hf Hf Hf Hf O O O Hf Hf O O Hf O O O Hf Hf Hf O Hf O O O O O O Mg Al O Al O Mg O Mg O O Mg Al Al O O", "tags": "001111000001101110010001101001100011101001111100110101001111100011011110122121111112121212212111211222211221211221212212121221111222122211212221111111111111111111", "positions_angstrom": [[3.377, 3.662, 5.769], [4.443, 4.417, 6.753], [7.049, 6.46, 8.945], [2.381, 7.844, 10.639], [5.526, 4.154, 15.331], [3.075, 6.336, 10.695], [4.053, 10.207, 8.218], [3.452, 9.07, 7.215], [10.32, 10.194, 5.583], [0.429, 7.787, 6.866], [9.6, 4.135, 7.08], [4.769, 7.808, 13.772], [4.586, 9.993, 9.756], [0.727, 4.237, 5.125], [7.062, 3.79, 15.008], [4.398, 0.884, 10.594], [0.447, 7.108, 15.22], [1.226, 7.245, 8.214], [0.24, 4.218, 8.199], [1.897, 5.011, 12.731], [5.361, 7.169, 6.697], [0.87, 9.965, 8.038], [9.397, 2.346, 5.092], [7.364, 8.568, 12.747], [0.76, 1.195, 9.915], [4.699, 8.564, 6.311], [6.785, 1.634, 11.677], [9.644, 3.925, 5.494], [10.428, 0.563, 8.713], [4.094, 6.394, 13.231], [8.936, 0.088, 9.321], [4.219, 6.012, 6.63], [7.773, 5.666, 7.725], [6.551, 6.678, 5.705], [1.936, 3.502, 13.312], [9.46, 0.92, 14.688], [10.107, 3.787, 9.628], [0.819, 9.331, 6.537], [3.339, 2.995, 13.855], [2.749, 7.837, 8.052], [1.814, 3.294, 5.972], [7.987, 7.5, 9.718], [1.937, 7.725, 12.225], [3.739, 8.98, 13.952], [9.587, 5.086, 12.232], [2.791, 6.284, 12.346], [6.019, 4.172, 6.36], [0.948, 5.666, 8.31], [5.469, 2.039, 10.853], [6.17, 9.74, 9.692], [9.992, 1.498, 7.459], [9.648, 6.079, 14.835], [1.41, 1.772, 5.562], [5.248, 4.001, 9.499], [2.364, 9.515, 6.087], [7.235, 5.285, 6.215], [5.696, 7.361, 15.015], [1.32, 2.858, 11.798], [1.009, 7.844, 9.728], [0.598, 1.351, 11.529], [8.806, 5.785, 13.453], [4.112, 3.984, 8.278], [5.928, 7.349, 8.225], [10.37, 1.303, 5.878], [6.256, 2.614, 9.411], [9.505, 2.021, 11.668], [1.483, 3.366, 7.57], [7.429, 9.597, 14.041], [3.509, 8.977, 10.423], [6.206, 5.28, 9.719], [4.652, 3.468, 10.937], [8.346, 4.826, 5.099], [2.161, 4.213, 18.857], [3.849, 5.532, 20.818], [10.848, 0.28, 20.815], [10.639, 1.914, 16.888], [7.348, 8.059, 20.628], [5.669, 6.968, 19.003], [1.857, 0.617, 15.229], [9.076, 0.408, 17.397], [2.175, 1.67, 18.724], [5.605, 4.186, 18.202], [5.833, 8.195, 12.493], [10.849, 4.058, 22.204], [10.838, 9.882, 17.131], [9.097, 2.764, 22.575], [10.561, 7.196, 16.867], [2.099, 1.394, 21.098], [3.955, 9.742, 17.013], [5.598, 8.016, 22.583], [3.849, 4.056, 22.2], [4.238, 1.822, 16.668], [5.6, 1.393, 21.098], [3.856, 6.787, 17.15], [1.94, 6.907, 18.92], [1.004, 0.195, 12.449], [3.847, 2.805, 20.614], [8.071, 0.912, 13.387], [5.52, 1.682, 18.97], [2.102, 5.204, 22.634], [3.849, 0.278, 20.812], [9.099, 6.65, 21.115], [2.098, 2.764, 22.568], [9.171, 1.655, 18.971], [3.926, 8.227, 18.513], [9.099, 10.46, 22.632], [10.85, 5.534, 20.822], [7.316, 8.174, 18.567], [10.848, 9.313, 22.21], [2.205, 0.281, 17.198], [10.842, 4.619, 17.106], [5.599, 2.762, 22.57], [10.841, 2.809, 20.617], [9.098, 5.617, 17.285], [5.599, 5.203, 22.633], [10.843, 8.39, 18.564], [10.84, 8.06, 20.629], [9.096, 8.017, 22.59], [8.085, 9.563, 11.674], [7.347, 2.807, 20.615], [9.021, 9.44, 18.794], [9.098, 1.397, 21.1], [7.265, 3.088, 18.469], [5.601, 6.645, 21.111], [7.35, 4.056, 22.203], [2.156, 9.37, 18.72], [7.325, 1.605, 17.115], [1.793, 6.251, 15.288], [5.658, 0.358, 17.406], [3.849, 9.312, 22.207], [7.351, 5.532, 20.82], [2.1, 10.459, 22.629], [10.87, 3.154, 18.512], [5.598, 10.459, 22.63], [2.096, 8.017, 22.582], [9.101, 5.205, 22.636], [2.146, 5.68, 17.234], [3.852, 3.123, 18.448], [7.349, 9.311, 22.209], [3.236, 4.086, 16.634], [2.099, 6.646, 21.112], [7.35, 0.279, 20.815], [3.846, 8.057, 20.626], [9.108, 6.877, 18.962], [7.465, 6.872, 16.919], [5.67, 9.462, 18.828], [7.608, 4.801, 13.865], [7.284, 8.25, 15.516], [10.25, 3.79, 11.377], [0.702, 3.138, 14.25], [7.812, 9.241, 9.964], [0.39, 8.472, 14.479], [1.891, 9.544, 13.827], [8.235, 7.246, 13.041], [8.076, 1.809, 10.135], [7.118, 2.291, 14.37], [8.968, 4.197, 18.733], [5.55, 5.9, 16.675], [4.082, 3.148, 15.438], [0.469, 1.67, 15.158], [7.862, 4.116, 16.403], [7.339, 9.615, 16.881]]}, "run_times": ["melt and quench of 2 cells with the learned potential PET-MAD, 64 runs (162 atoms): 2,383 to 5,736 s each on 4 vCPUs (AMD EPYC, Intel Xeon).", "r²SCAN relaxation, 128 runs (162 atoms): 90 to 1,083 s each on 16 vCPUs (AMD EPYC, Intel Xeon).", "HSE06 single point, 4 runs (162 atoms): 473 to 665 s each on 16 vCPUs (AMD EPYC, Intel Xeon)."]}